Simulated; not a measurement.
{"formula": "Ca2Ni12As7", "space_group": "P-6", "property": "phonon-limited electrical resistivity", "method": {"name": "Harmonic phonons and their coupling to the electrons by linear response in PBEsol, without spin–orbit coupling, and then the Boltzmann equation, whose result our own script scales to the converged plasma energy", "program": "dft", "known_error": "In our tests on 16 compounds, which were without spin–orbit coupling, it gave 0.45 to 1.6 times the measured resistivities, and typically 0.75 times."}, "notes": ["The mesh of phonons stands for a supercell 11 Å wide. The electrons' smearing of 0.4 eV, with which the phonons were calculated, can hide a weak charge-density wave. For the sums over the Fermi surface, the phonons and their coupling were interpolated onto a much denser mesh.", "The resistivity that is given without an axis is the inverse of the conductivity's mean over directions, the mean free path is a mean too, and the plasma energy a root mean square.", "Spin fluctuations are left out, and if they are strong here they would add to the resistivity.", "In our tests on 19 superconductors, which were without spin–orbit coupling, λ in PBEsol missed the value inferred from experiment by a factor of 1.4 on average.", "It's in PBEsol since the DFT code's linear response in r²SCAN, as we've set it up, could have outlasted the time that we give a run."], "caution": "Some of these results are doubtful; see the notes after them.", "structure": {"cell": {"a": 9.328, "c": 3.798}, "sites": [["Ca", "1a", 0, 0, 0], ["Ca", "1d", "1/3", "2/3", 0.5], ["Ni", "3j", 0.1015, 0.3886, 0], ["Ni", "3j", 0.3881, 0.2073, 0], ["Ni", "3k", 0.0422, 0.7574, 0.5], ["Ni", "3k", 0.5535, 0.1254, 0.5], ["As", "1e", "2/3", "1/3", 0], ["As", "3j", 0.0723, 0.6231, 0], ["As", "3k", 0.2623, 0.0356, 0.5]], "relaxed_in": "r²SCAN", "starting_structure": "a calculated one from the Materials Project"}, "values": {"resistivity_300K_microohm_cm": 87, "resistivity_by_axis_300K_microohm_cm": {"a": 160, "c": 45}, "resistivity_rise_300K_percent_per_K": 0.36, "resistivity_77K_microohm_cm": 14, "resistivity_of_8nm_wire_along_best_of_three_axes_300K_microohm_cm": 53, "current_weighted_mean_free_path_300K_nm": 2.2, "drude_lifetime_300K_fs": 8.7, "electronic_thermal_conductivity_by_wiedemann_franz_300K_W_per_m_K": 8.4, "plasma_energy_eV": 2.5, "plasma_energy_by_axis_eV": {"a": 1.8, "c": 3.5}, "root_mean_square_fermi_speed_1e6_m_per_s": 0.21, "states_of_both_spins_at_fermi_level_per_eV_per_atom": 0.73, "electron_phonon_coupling_lambda": 0.43, "transport_electron_phonon_coupling": 0.45, "phonon_energy_below_which_half_of_the_transport_coupling_lies_meV": 14, "phonon_energy_below_which_half_of_the_resistivity_at_77K_lies_meV": 12}, "ground_state": {"method": "r²SCAN", "program": "dft", "energy_above_hull_meV_per_atom": 9, "magnetic_order": "none"}, "notes_on_the_results": {"notes": ["The values aren't for the structure given, but for the one to which it relaxes again in PBEsol, where its volume is 1.8% smaller.", "In μΩ cm, the resistivity is 1207 times the transport coupling, λ_tr, over the square of the plasma energy in eV, times 0.96 for how fully 300 K excites the phonons, and times 1.07 for the rest: the current favours the states that scatter least, and the bands change within kT of the Fermi level. The rise with temperature and the value at 77 K are by Ziman's formula, which at 77 K lay 10 to 80% above the full Boltzmann equation in our tests.", "The mean free path is so short that a real crystal's resistivity would begin to saturate, below the value given. The wire is a square one along c, the best of three directions at right angles, whose walls scatter every electron diffusely. Wires in other directions may differ: in our two tests on cubic metals, they gave up to 7% more in NiAl, and about twice as much in ReO₃.", "The mean free path isn't scaled to the converged plasma energy, and its convergence with the mesh for the Fermi surface wasn't checked. With an eighth of the points on the mesh for the Fermi surface, the resistivity comes out within 1%, and the wire's differs by under 1%. The full mesh's density of states is within 3% of the converged one. The phonons' own mesh wasn't refined. At q = (0, 0, 0.5) and q = (0.5, 0, 0.5) in the reciprocal axes of the cell that is given, where a distortion would double the primitive cell, the phonons are merely interpolated, so an instability there could be missed."]}, "run_times": {"this_property": ["PBEsol single point, 2 runs (21 atoms): 48 s (54 k-points) and 2.6 min (351 k-points) on 4 vCPUs (Intel Xeon).", "PBEsol relaxation (21 atoms, 160 k-points, 5 steps): 35 s on 16 vCPUs (Intel Xeon).", "PBEsol DFPT electron–phonon coupling with its ground state, Boltzmann resistivity and Eliashberg equations (21 atoms, 324 k-points, 12-point q-mesh, 6,144-point fine k- and q-mesh): 1.8 h on 60 vCPUs (Intel Xeon).", "Together these used 108 vCPU-hours."]}}